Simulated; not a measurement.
{"series": "Guests put into the same voids of amorphous Co₅₀Ta₅₀", "what_changes": "the guest", "about": "These values are gathered from the members' own records, and the series may have further members that aren't given here. A pair of members is compared in the methods that have both. The methods disagree on it if two put it in opposite orders, each by more than any stated margin, and it's otherwise too close to tell if one is within that margin. Signs are counted likewise. A percentage is null where the mean size is within the margin. Agreement between methods doesn't show that they're right.", "quantities": [{"quantity": "the mean solution energy of an extra atom that was put into a void, against its element, in eV", "methods_and_checks": ["Plane-wave PAW DFT, on paths that a learned potential proposed, in cells of 100 to 120 atoms that learned potentials quenched. The other methods are single points on them, and PBEsol's and RPBE's are scaled to their own volumes. This missed its check. In 16 scored cases in glasses of metals alone, the main method's mean barrier was on average 48% from the measured activation energy of diffusion (Hahn et al., 1987; Dörner and Mehrer, 1991; Sharma et al., 1994; Faupel et al., 2003; Rigoni et al., 2024), and too low in all, where our mark was 20%. So these single hops' barriers and rates shouldn't be taken for those of long-range diffusion. Changes between guests in one glass were off by a mean of 0.18 eV, or 65% of their measured size, and 8 of the 8 over 0.3 eV had the right sign. Ag's mean barrier in CuZr was 32% over a doubtful measurement that we had set aside beforehand. No solution energy was checked. Sites differ, so in nitrides and carbides a case's mean solution energy has a standard error of about 0.24 eV (34% of its typical size), and its mean barrier one of 0.23 eV (18%). In other hosts those are 0.16 eV (26%) and 0.18 eV (16%)."]}, {"quantity": "the mean barrier of the lowest single hop that was found from where it came to rest, in eV", "methods_and_checks": ["Plane-wave PAW DFT, on paths that a learned potential proposed, in cells of 100 to 120 atoms that learned potentials quenched. The other methods are single points on them, and PBEsol's and RPBE's are scaled to their own volumes. This missed its check. In 16 scored cases in glasses of metals alone, the main method's mean barrier was on average 48% from the measured activation energy of diffusion (Hahn et al., 1987; Dörner and Mehrer, 1991; Sharma et al., 1994; Faupel et al., 2003; Rigoni et al., 2024), and too low in all, where our mark was 20%. So these single hops' barriers and rates shouldn't be taken for those of long-range diffusion. Changes between guests in one glass were off by a mean of 0.18 eV, or 65% of their measured size, and 8 of the 8 over 0.3 eV had the right sign. Ag's mean barrier in CuZr was 32% over a doubtful measurement that we had set aside beforehand. No solution energy was checked. Sites differ, so in nitrides and carbides a case's mean solution energy has a standard error of about 0.24 eV (34% of its typical size), and its mean barrier one of 0.23 eV (18%). In other hosts those are 0.16 eV (26%) and 0.18 eV (16%)."]}, {"quantity": "the mean energy at that hop's top, against the guest's element, in eV", "methods_and_checks": ["Plane-wave PAW DFT, on paths that a learned potential proposed, in cells of 100 to 120 atoms that learned potentials quenched. The other methods are single points on them, and PBEsol's and RPBE's are scaled to their own volumes. This missed its check. In 16 scored cases in glasses of metals alone, the main method's mean barrier was on average 48% from the measured activation energy of diffusion (Hahn et al., 1987; Dörner and Mehrer, 1991; Sharma et al., 1994; Faupel et al., 2003; Rigoni et al., 2024), and too low in all, where our mark was 20%. So these single hops' barriers and rates shouldn't be taken for those of long-range diffusion. Changes between guests in one glass were off by a mean of 0.18 eV, or 65% of their measured size, and 8 of the 8 over 0.3 eV had the right sign. Ag's mean barrier in CuZr was 32% over a doubtful measurement that we had set aside beforehand. No solution energy was checked. Sites differ, so in nitrides and carbides a case's mean solution energy has a standard error of about 0.24 eV (34% of its typical size), and its mean barrier one of 0.23 eV (18%). In other hosts those are 0.16 eV (26%) and 0.18 eV (16%)."]}]}